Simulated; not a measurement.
{"formula": "SrSn2Se4", "space_group": "Fdd2", "property": "cell", "units": {"volume": "Å³ per atom", "a": "Å", "b": "Å", "c": "Å"}, "notes": ["A calculated cell leaves out zero-point and thermal expansion, unless its method names them.", "The starting structure is a measured one from the Crystallography Open Database, with 56 atoms in the primitive cell.", "A method without structure_from relaxed the crystal itself. Its time sums all of its runs on this crystal, with any search of magnetic orders. A method with structure_from starts from that ground state, whose runs its time leaves out, and so does one with relaxed_again_from, which then relaxes the crystal by its own method. Runs on elements and free atoms, which many crystals share, are mostly left out too. Machines differ, so like runs' times can differ severalfold. K-points are counted before symmetry."], "caution": "Some of these results are doubtful; see the notes after them.", "calculated": {"the local density approximation": [{"method": "LDA", "program": "our DFT code", "caution": "Some of these results are doubtful; see the notes after them.", "values": {"volume": 27.66, "a": 20.519, "b": 20.703, "c": 14.583}, "vCPU_hours": 3.8, "longest_run": "Our DFT code, LDA single point with band energies (56 atoms, 2×2×2 k-mesh, bands at 30 k-points): 4.4 min on 16 vCPUs (Intel Xeon)"}], "GGAs": [{"method": "AM05", "program": "VASP 6.6.1", "caution": "Some of these results are doubtful; see the notes after them.", "values": {"volume": 30.09, "a": 21.126, "b": 21.315, "c": 14.97}}, {"method": "BLYP", "program": "our DFT code", "caution": "Some of these results are doubtful; see the notes after them.", "values": {"volume": 34.75, "a": 22.999, "b": 22.319, "c": 15.162}, "vCPU_hours": 4.9, "longest_run": "Our DFT code, BLYP single point with band energies (56 atoms, 4 k-points, bands at 17 k-points): 4.9 min on 16 vCPUs (Intel Xeon)"}, {"method": "PBE", "program": "VASP 6.6.1", "values": {"volume": 31.23, "a": 21.658, "b": 21.868, "c": 14.772}}, {"method": "PBE", "program": "our DFT code", "values": {"volume": 31.27, "a": 21.729, "b": 21.812, "c": 14.777}, "vCPU_hours": 3.8, "longest_run": "Our DFT code, PBE single point with band energies (56 atoms, 2×2×2 k-mesh, bands at 7 k-points): 4.7 min on 16 vCPUs (Intel Xeon)"}, {"method": "PBEsol", "program": "our DFT code", "caution": "Some of these results are doubtful; see the notes after them.", "values": {"volume": 28.97, "a": 20.862, "b": 21.022, "c": 14.794}, "vCPU_hours": 6.1, "longest_run": "Our DFT code, PBEsol single point with band energies (56 atoms, 2×2×2 k-mesh, bands at 30 k-points): 5.7 min on 16 vCPUs (Intel Xeon)"}, {"method": "PBEsol", "program": "VASP 6.6.1", "caution": "Some of these results are doubtful; see the notes after them.", "values": {"volume": 28.95, "a": 20.851, "b": 21.068, "c": 14.761}}, {"method": "revPBE", "program": "our DFT code", "caution": "Some of these results are doubtful; see the notes after them.", "values": {"volume": 34.0, "a": 22.1, "b": 21.883, "c": 15.749}, "vCPU_hours": 4.4, "longest_run": "Our DFT code, revPBE single point with band energies (56 atoms, 9 k-points, bands at 30 k-points): 5.2 min on 16 vCPUs (Intel Xeon)"}, {"method": "RPBE", "program": "our DFT code", "caution": "Some of these results are doubtful; see the notes after them.", "values": {"volume": 34.98, "a": 22.328, "b": 21.982, "c": 15.965}, "vCPU_hours": 3.2, "longest_run": "Our DFT code, RPBE relaxation (56 atoms, 2×2×2 k-mesh, 11 steps): 2.8 min on 16 vCPUs (AMD EPYC)"}], "GGAs with dispersion forces": [{"method": "BEEF-vdW", "program": "VASP 6.6.1", "caution": "Some of these results are doubtful; see the notes after them.", "values": {"volume": 32.7, "a": 21.8, "b": 21.619, "c": 15.541}}, {"method": "optB86b-vdW", "program": "VASP 6.6.1", "caution": "Some of these results are doubtful; see the notes after them.", "values": {"volume": 29.7, "a": 21.017, "b": 21.193, "c": 14.937}}, {"method": "optB88-vdW", "program": "VASP 6.6.1", "values": {"volume": 30.26, "a": 21.338, "b": 21.528, "c": 14.758}}, {"method": "PBE+D3", "program": "our DFT code", "caution": "Some of these results are doubtful; see the notes after them.", "values": {"volume": 29.15, "a": 20.918, "b": 20.994, "c": 14.866}, "vCPU_hours": 5.5, "longest_run": "Our DFT code, PBE+D3 relaxation (56 atoms, 2×2×2 k-mesh, 10 steps): 8.4 min on 16 vCPUs (Intel Xeon)"}, {"method": "rev-vdW-DF2", "program": "VASP 6.6.1", "caution": "Some of these results are doubtful; see the notes after them.", "values": {"volume": 29.91, "a": 21.08, "b": 21.24, "c": 14.966}}, {"method": "revPBE+D3", "program": "our DFT code", "caution": "Some of these results are doubtful; see the notes after them.", "values": {"volume": 28.47, "a": 20.706, "b": 20.808, "c": 14.8}, "vCPU_hours": 4.0, "longest_run": "Our DFT code, revPBE+D3 single point with band energies (56 atoms, 2×2×2 k-mesh, bands at 30 k-points): 3.4 min on 16 vCPUs (AMD EPYC)"}, {"method": "rVV10", "program": "VASP 6.6.1", "values": {"volume": 30.91, "a": 21.586, "b": 21.63, "c": 14.83}}, {"method": "vdW-DF-cx", "program": "VASP 6.6.1", "caution": "Some of these results are doubtful; see the notes after them.", "values": {"volume": 29.02, "a": 20.826, "b": 21.041, "c": 14.836}}, {"method": "vdW-DF2", "program": "VASP 6.6.1", "values": {"volume": 33.95, "a": 22.518, "b": 22.241, "c": 15.185}}, {"method": "vdW-DF3-opt2", "program": "VASP 6.6.1", "caution": "Some of these results are doubtful; see the notes after them.", "values": {"volume": 29.56, "a": 20.997, "b": 21.138, "c": 14.916}}], "meta-GGAs": [{"method": "LAK", "program": "VASP 6.6.1", "caution": "Some of these results are doubtful; see the notes after them.", "values": {"volume": 33.04, "a": 21.845, "b": 21.357, "c": 15.865}}, {"method": "MS2", "program": "VASP 6.6.1", "caution": "Some of these results are doubtful; see the notes after them.", "values": {"volume": 30.21, "a": 21.16, "b": 21.311, "c": 15.006}}, {"method": "r²SCAN", "program": "our DFT code", "caution": "Some of these results are doubtful; see the notes after them.", "values": {"volume": 31.23, "a": 21.366, "b": 21.292, "c": 15.376}, "vCPU_hours": 4.6, "longest_run": "Our DFT code, r²SCAN single point with band energies (56 atoms, 2×2×2 k-mesh, bands at 39 k-points): 3.0 min on 16 vCPUs (AMD EPYC)"}, {"method": "r²SCAN", "program": "VASP 6.6.1", "caution": "Some of these results are doubtful; see the notes after them.", "values": {"volume": 31.2, "a": 21.376, "b": 21.298, "c": 15.35}}, {"method": "r²SCAN+D3", "program": "our DFT code", "caution": "Some of these results are doubtful; see the notes after them.", "values": {"volume": 30.03, "a": 21.12, "b": 21.066, "c": 15.118}, "vCPU_hours": 5.1, "longest_run": "Our DFT code, r²SCAN+D3 single point with band energies (56 atoms, 2×2×2 k-mesh, bands at 39 k-points): 7.0 min on 16 vCPUs (Intel Xeon)"}, {"method": "r²SCAN+D4", "program": "our DFT code", "caution": "Some of these results are doubtful; see the notes after them.", "values": {"volume": 30.54, "a": 21.213, "b": 21.12, "c": 15.268}, "vCPU_hours": 5.5, "longest_run": "Our DFT code, r²SCAN+D4 relaxation (56 atoms, 2×2×2 k-mesh, 11 steps): 4.2 min on 16 vCPUs (Intel Xeon)"}, {"method": "r²SCAN+rVV10", "program": "our DFT code", "caution": "Some of these results are doubtful; see the notes after them.", "values": {"volume": 29.96, "a": 21.085, "b": 21.079, "c": 15.098}, "vCPU_hours": 6.9, "longest_run": "Our DFT code, r²SCAN+rVV10 single point with band energies (56 atoms, 2×2×2 k-mesh, bands at 45 k-points): 9.1 min on 16 vCPUs (Intel Xeon)"}, {"method": "SCAN", "program": "VASP 6.6.1", "caution": "Some of these results are doubtful; see the notes after them.", "values": {"volume": 30.66, "a": 21.232, "b": 21.249, "c": 15.223}}], "hybrid functionals": [{"method": "B3LYP", "program": "our DFT code", "caution": "Some of these results are doubtful; see the notes after them.", "values": {"volume": 34.96, "a": 22.401, "b": 21.592, "c": 16.193}, "vCPU_hours": 9.4, "longest_run": "Our DFT code, B3LYP single point with band energies (56 atoms, 4 k-points, bands at 2 k-points): 5.2 min on 32 vCPUs (AMD EPYC)"}, {"method": "HSE06", "program": "our DFT code", "caution": "Some of these results are doubtful; see the notes after them.", "values": {"volume": 31.47, "a": 21.399, "b": 21.271, "c": 15.488}, "vCPU_hours": 12, "longest_run": "Our DFT code, HSE06 single point with band energies (56 atoms, 4 k-points, bands at 3 k-points): 5.0 min on 32 vCPUs (AMD EPYC)"}, {"method": "HSE06", "program": "VASP 6.6.1", "caution": "Some of these results are doubtful; see the notes after them.", "values": {"volume": 31.47, "a": 21.435, "b": 21.312, "c": 15.43}}, {"method": "HSE06+D3", "program": "our DFT code", "caution": "Some of these results are doubtful; see the notes after them.", "values": {"volume": 28.07, "a": 20.642, "b": 20.626, "c": 14.766}, "vCPU_hours": 12, "longest_run": "Our DFT code, r²SCAN+rVV10 relaxation (56 atoms, 3×3×3 k-mesh, 9 steps): 6.5 min on 16 vCPUs (Intel Xeon)"}, {"method": "HSEsol", "program": "our DFT code", "caution": "Some of these results are doubtful; see the notes after them.", "values": {"volume": 29.54, "a": 20.952, "b": 20.928, "c": 15.089}, "vCPU_hours": 58, "longest_run": "Our DFT code, HSEsol relaxation (56 atoms, 2 k-points, 9 steps): 76 min on 32 vCPUs (Intel Xeon)"}, {"method": "PBE0", "program": "our DFT code", "caution": "Some of these results are doubtful; see the notes after them.", "values": {"volume": 31.44, "a": 21.38, "b": 21.241, "c": 15.507}, "vCPU_hours": 15, "longest_run": "Our DFT code, PBE0 single point with band energies (56 atoms, 4 k-points, bands at 3 k-points): 13 min on 32 vCPUs (Intel Xeon)"}, {"method": "r²SCAN0", "program": "our DFT code", "caution": "Some of these results are doubtful; see the notes after them.", "values": {"volume": 31.21, "a": 21.264, "b": 21.124, "c": 15.565}, "vCPU_hours": 9.3, "longest_run": "Our DFT code, r²SCAN0 single point with band energies (56 atoms, 4 k-points, bands at 3 k-points): 5.8 min on 32 vCPUs (AMD EPYC)"}, {"method": "r²SCANh", "program": "our DFT code", "caution": "Some of these results are doubtful; see the notes after them.", "values": {"volume": 31.25, "a": 21.304, "b": 21.207, "c": 15.495}, "vCPU_hours": 9.9, "longest_run": "Our DFT code, r²SCANh single point with band energies (56 atoms, 4 k-points, bands at 3 k-points): 7.2 min on 32 vCPUs (AMD EPYC)"}]}, "without_a_value": [{"methods": ["r²SCAN in ABINIT"], "why": "It gave no result. Our own script stopped ABINIT's run of band energies, because its log had been silent for 30 minutes. But ABINIT logs only the first k-point of such a run, so it was probably still working. That is listed as an error, though the stop was ours."}, {"methods": ["revTPSS in VASP"], "why": "Our set-up doesn't run it."}, {"methods": ["r²SCAN-L in VASP"], "why": "Our set-up doesn't run it."}, {"methods": ["OFR2 in VASP"], "why": "It gave no result. The electrons did not reach self-consistency."}], "notes_on_the_results": {"notes_on_several_methods": [{"methods": ["LDA", "AM05", "BLYP", "PBEsol", "revPBE", "RPBE", "BEEF-vdW", "optB86b-vdW", "PBE+D3", "rev-vdW-DF2", "revPBE+D3", "vdW-DF-cx", "vdW-DF3-opt2", "LAK", "MS2", "r²SCAN", "r²SCAN+D3", "r²SCAN+D4", "r²SCAN+rVV10", "SCAN", "B3LYP", "HSE06", "HSE06+D3", "HSEsol", "PBE0", "r²SCAN0", "r²SCANh"], "note": "Its relaxation moved far from the starting structure, so its bonding may differ from the real crystal's."}]}}